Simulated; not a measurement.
{"material": "amorphous SiO₂/largely crystalline HfO₂ with an oxide layer of 50% Ga and 50% Ti", "family": "dipole layers between amorphous silica and largely crystalline hafnia", "design": {"dopant": "Ga", "codopant": "Ti", "share": 50}, "added_cations_1e14_per_cm2": {"Ga": 3.63, "Ti": 3.63}, "method": "Learned potentials made this structure. NEP89 quenched the two films, and PET-MAD relaxed them, and then, with every mass set to 25 u, melted the middle of the stack at 5000 K, held it at 3200 K for 4.5 ps, cooled it to 1400 K in 9 ps and then to 100 K, and relaxed it. r²SCAN at 500 eV (PAW, Γ point, dipole correction) then relaxed it for up to 12 steps, towards 0.12 eV/Å. Atoms tagged 0 stayed where the potentials put them, and those tagged 2 moved as one body. The undoped stacks' and crystalline oxides' values were calculated beforehand in the DFT code, with the same PAW files. A threshold shift is the vacuum step of a blank, which is the same stack with a layer of HfO₂, less this stack's.", "check_against_measurements": "This method missed its check: for six elements, differences between mean shifts were 0.32 V off, where 0.25 was allowed and predicting no change gives 0.44. That supports a large change's direction, and not its size. The other quantities are unchecked. No measured shift was compared for Ga. Measured with Ti alone, in other stacks: about +0.25 V for 1 nm of its oxide (Maeng et al., Applied Physics Letters 96, 082905, 2010).", "limits": "There is no silicon channel, gate metal or fixed charge, and the layer was put at the interface by hand. The potentials have no explicit long-range electrostatics. PET-MAD's energies favour large dipoles more than r²SCAN's do, so it probably exaggerates differences between layers. The slab's free faces can set its gap. The melt's height is fixed by an assumed volume for each oxide, which the added thickness mostly repeats.", "note": "This is one small glass. Its step scatters from glass to glass by 0.6 to 1.2 V, depending on the layer, so only the mean of many is a prediction. A state's shares are as the DFT code divides it among the atoms, and another division would give other shares.", "zero_of_the_shifts": "The blank only adds HfO₂ to HfO₂, which should shift nothing, yet its vacuum step lies 0.26 ± 0.05 V from that of the stack with no layer, for an unknown cause. So the zero of these shifts is unsure by about that much, and those from the blank were mostly more negative than the measured ones.", "threshold_shift_of_all_cells_V": {"mean": 0.102, "standard_error": 0.063, "cells": 127, "mean_from_the_stack_with_no_layer": 0.364}, "r2SCAN": {"vacuum_step_hafnia_less_silica_eV": -2.307, "slab_gap_eV": 3.257, "highest_filled_state_shares": {"O": 0.93, "Si": 0.01, "Hf": 0.0, "Ti": 0.01, "Ga": 0.05}, "lowest_empty_state_shares": {"O": 0.18, "Si": 0.0, "Hf": 0.03, "Ti": 0.78, "Ga": 0.0}, "threshold_shift_V": 0.956, "largest_force_left_eV_per_angstrom": 0.105, "dopants": {"Ga": {"effective_coordination_number": 3.73, "oxygen_bond_angstrom": 1.83, "share_of_its_oxygens_on_Si": 0.31, "share_of_its_oxygens_on_Hf": 0.38}, "Ti": {"effective_coordination_number": 3.92, "oxygen_bond_angstrom": 1.836, "share_of_its_oxygens_on_Si": 0.2, "share_of_its_oxygens_on_Hf": 0.53}}, "Si_O_Si_bridges": 45, "oxygens_on_one_Si": 6, "O_O_bonds": 0}, "structure_from_the_learned_potentials": {"cell_angstrom": [10.5, 10.5, 29.0], "elements": "O O O O Si O O Si O Si O Si O O O O O Si Si O O Si Si Si O Si O O O Si O O O Si Si O O O Si O Si O O Si O Si O O Si O O O O O Si O O O O O O Si O Si Si O O O Si O O Si O O Hf O O O O O Hf O Hf Hf O O O Hf Hf O Hf Hf O O Hf Hf O O O O O O O O O Hf O O Hf Hf O O O O O O O Hf O O O Hf Hf Hf O Hf Hf O O O Hf O O O Hf O O O Hf O Hf O Hf O Ti O O Ga O O O O O O Ti Ti O O O O Ga Ga O Ti Ga O", "tags": "1110101011001110101010100111111101010000011100000000000110011100111100011122121222121121222221111111221212212122121121211121112222122112211121221111111111111111111111", "positions_angstrom": [[2.69, 5.725, 11.697], [7.764, 8.296, 9.875], [1.764, 4.06, 15.299], [5.884, 2.443, 5.726], [0.746, 1.676, 11.916], [0.564, 1.267, 5.641], [7.188, 2.264, 12.638], [8.22, 1.629, 8.526], [8.856, 6.005, 9.542], [3.984, 5.473, 10.697], [4.979, 0.571, 7.492], [3.121, 4.092, 7.909], [6.593, 8.992, 12.098], [0.414, 9.275, 9.911], [1.054, 7.924, 12.065], [8.508, 2.124, 5.486], [9.178, 9.202, 11.913], [9.2, 8.319, 6.103], [1.496, 8.304, 9.2], [8.0, 7.351, 5.497], [5.641, 0.928, 10.067], [5.835, 0.018, 8.744], [7.888, 8.31, 11.491], [1.862, 1.843, 9.003], [3.276, 1.653, 5.857], [4.315, 7.97, 9.206], [8.361, 1.96, 10.096], [3.364, 4.842, 9.323], [10.494, 5.508, 11.622], [1.283, 6.456, 11.367], [8.247, 4.218, 11.41], [1.291, 6.799, 9.766], [7.012, 6.582, 7.774], [8.95, 5.628, 11.122], [3.934, 6.487, 6.396], [2.987, 8.808, 9.576], [9.583, 1.3, 7.723], [5.411, 6.386, 5.702], [4.66, 1.943, 6.676], [0.157, 7.94, 5.454], [6.974, 6.236, 6.173], [0.886, 0.073, 12.146], [3.185, 1.518, 9.915], [8.402, 2.63, 11.563], [1.915, 0.639, 7.912], [9.534, 1.0, 6.119], [1.792, 3.168, 8.041], [2.84, 7.321, 5.537], [8.152, 7.243, 8.734], [7.395, 0.229, 8.338], [2.162, 9.77, 5.651], [4.149, 7.168, 7.838], [7.429, 4.682, 5.855], [3.195, 5.057, 6.621], [1.643, 8.293, 6.034], [4.188, 10.13, 11.745], [4.647, 6.925, 10.366], [9.048, 9.944, 5.852], [7.467, 2.858, 7.768], [8.16, 6.778, 11.955], [4.413, 2.119, 12.201], [5.201, 9.428, 12.811], [4.41, 3.12, 7.765], [1.981, 0.748, 6.266], [4.309, 1.088, 11.001], [0.821, 1.998, 10.281], [5.51, 8.991, 8.973], [1.72, 2.278, 13.077], [7.337, 3.072, 6.16], [9.196, 7.953, 7.706], [1.437, 8.235, 7.631], [0.25, 9.236, 11.539], [7.4, 0.687, 19.609], [0.461, 8.605, 19.912], [2.121, 0.501, 23.118], [0.368, 6.9, 23.542], [6.902, 2.065, 15.801], [2.124, 9.748, 21.534], [0.33, 0.642, 19.411], [5.622, 9.755, 21.53], [9.12, 0.502, 23.116], [5.621, 7.228, 21.731], [9.084, 10.069, 19.488], [5.621, 0.505, 23.115], [3.695, 6.86, 16.074], [8.897, 0.634, 17.521], [5.621, 1.978, 21.725], [7.34, 2.028, 18.021], [7.372, 8.342, 22.014], [7.372, 4.46, 23.487], [5.62, 5.754, 23.119], [0.372, 3.087, 22.016], [3.872, 4.459, 23.491], [0.336, 3.339, 19.822], [7.381, 7.387, 18.14], [0.354, 2.094, 18.013], [8.458, 0.052, 14.702], [3.781, 5.844, 19.356], [0.37, 5.885, 19.743], [2.07, 3.2, 17.987], [0.371, 4.457, 23.487], [9.122, 7.223, 21.721], [2.295, 0.626, 17.801], [7.374, 6.902, 23.541], [5.554, 3.457, 17.655], [7.372, 3.092, 22.013], [2.121, 7.22, 21.728], [7.348, 8.63, 19.85], [3.87, 8.34, 22.018], [9.092, 4.713, 19.373], [7.371, 9.71, 23.489], [0.37, 9.707, 23.485], [7.29, 3.334, 19.703], [2.121, 1.97, 21.726], [3.846, 0.64, 19.735], [3.821, 8.589, 19.834], [3.869, 6.9, 23.546], [5.645, 4.766, 19.34], [9.122, 1.974, 21.726], [1.664, 6.858, 14.437], [3.926, 3.352, 19.809], [2.056, 4.682, 19.382], [3.87, 3.091, 22.016], [4.049, 7.339, 17.976], [5.58, 8.663, 17.951], [2.19, 9.894, 19.465], [2.12, 5.751, 23.12], [5.62, 4.506, 21.532], [3.87, 1.65, 23.542], [3.872, 9.709, 23.491], [3.846, 2.019, 18.187], [7.37, 1.652, 23.54], [9.118, 9.751, 21.531], [9.213, 8.663, 18.108], [5.601, 10.021, 19.433], [9.122, 4.5, 21.53], [0.371, 1.649, 23.545], [1.695, 5.913, 17.608], [0.312, 7.295, 18.303], [2.07, 8.601, 17.808], [9.121, 5.753, 23.113], [9.148, 3.225, 17.872], [0.372, 8.337, 22.013], [2.123, 4.499, 21.535], [8.867, 9.539, 16.236], [5.186, 4.652, 11.324], [7.389, 5.855, 19.673], [5.474, 3.488, 12.637], [3.741, 2.218, 15.944], [2.797, 9.64, 15.142], [5.396, 4.141, 14.299], [9.744, 2.166, 12.311], [9.137, 6.16, 17.87], [4.528, 8.133, 13.43], [7.131, 1.084, 14.229], [2.115, 2.426, 14.894], [7.688, 8.242, 16.247], [0.114, 9.029, 15.998], [0.918, 1.396, 15.939], [5.759, 6.162, 17.827], [2.111, 5.776, 15.78], [3.146, 7.886, 14.506], [5.705, 0.055, 13.924], [1.623, 10.015, 16.319], [5.35, 3.158, 15.758], [5.581, 0.928, 17.92]]}, "structure_after_r2SCAN": {"cell_angstrom": [10.5, 10.5, 29.0], "elements": "O O O O Si O O Si O Si O Si O O O O O Si Si O O Si Si Si O Si O O O Si O O O Si Si O O O Si O Si O O Si O Si O O Si O O O O O Si O O O O O O Si O Si Si O O O Si O O Si O O Hf O O O O O Hf O Hf Hf O O O Hf Hf O Hf Hf O O Hf Hf O O O O O O O O O Hf O O Hf Hf O O O O O O O Hf O O O Hf Hf Hf O Hf Hf O O O Hf O O O Hf O O O Hf O Hf O Hf O Ti O O Ga O O O O O O Ti Ti O O O O Ga Ga O Ti Ga O", "tags": "1110101011001110101010100111111101010000011100000000000110011100111100011122121222121121222221111111221212212122121121211121112222122112211121221111111111111111111111", "positions_angstrom": [[2.656, 5.744, 11.688], [7.705, 8.278, 9.868], [1.353, 3.895, 15.129], [5.884, 2.443, 5.726], [0.654, 1.662, 11.815], [0.564, 1.267, 5.641], [7.104, 2.249, 12.564], [8.22, 1.629, 8.526], [8.859, 6.02, 9.558], [3.938, 5.5, 10.67], [4.979, 0.571, 7.492], [3.121, 4.092, 7.909], [6.492, 8.942, 12.084], [0.347, 9.267, 9.865], [1.03, 7.968, 12.014], [8.508, 2.124, 5.486], [9.101, 9.177, 11.879], [9.2, 8.319, 6.103], [1.458, 8.294, 9.195], [8.0, 7.351, 5.497], [5.617, 0.917, 10.075], [5.835, 0.018, 8.744], [7.807, 8.282, 11.479], [1.862, 1.843, 9.003], [3.276, 1.653, 5.857], [4.282, 7.983, 9.197], [8.341, 1.953, 10.094], [3.319, 4.865, 9.311], [10.449, 5.522, 11.642], [1.236, 6.465, 11.371], [8.196, 4.226, 11.406], [1.24, 6.792, 9.767], [7.012, 6.582, 7.774], [8.911, 5.635, 11.132], [3.934, 6.487, 6.396], [2.944, 8.8, 9.579], [9.583, 1.3, 7.723], [5.411, 6.386, 5.702], [4.66, 1.943, 6.676], [0.157, 7.94, 5.454], [6.974, 6.236, 6.173], [0.769, 0.077, 12.11], [3.153, 1.568, 9.954], [8.348, 2.64, 11.543], [1.915, 0.639, 7.912], [9.534, 1.0, 6.119], [1.792, 3.168, 8.041], [2.84, 7.321, 5.537], [8.152, 7.243, 8.734], [7.395, 0.229, 8.338], [2.162, 9.77, 5.651], [4.149, 7.168, 7.838], [7.429, 4.682, 5.855], [3.195, 5.057, 6.621], [1.643, 8.293, 6.034], [4.087, 10.078, 11.664], [4.617, 6.943, 10.364], [9.048, 9.944, 5.852], [7.467, 2.858, 7.768], [8.093, 6.763, 11.969], [4.428, 2.037, 12.238], [5.042, 9.303, 12.724], [4.41, 3.12, 7.765], [1.981, 0.748, 6.266], [4.279, 1.058, 10.994], [0.744, 1.968, 10.205], [5.478, 9.004, 8.983], [1.707, 2.274, 12.887], [7.337, 3.072, 6.16], [9.196, 7.953, 7.706], [1.437, 8.235, 7.631], [0.163, 9.238, 11.483], [7.046, 0.386, 19.314], [0.088, 8.31, 19.598], [1.751, 0.201, 22.796], [-0.001, 6.599, 23.22], [6.615, 1.91, 15.606], [1.755, 9.447, 21.212], [-0.025, 0.355, 19.102], [5.252, 9.455, 21.208], [8.75, 0.202, 22.794], [5.252, 6.928, 21.409], [8.73, 9.77, 19.164], [5.251, 0.204, 22.793], [3.383, 6.676, 15.77], [8.558, 0.368, 17.237], [5.251, 1.678, 21.403], [6.996, 1.757, 17.758], [7.002, 8.041, 21.692], [7.002, 4.159, 23.165], [5.251, 5.454, 22.797], [0.003, 2.787, 21.694], [3.503, 4.158, 23.169], [-0.021, 3.051, 19.514], [7.017, 7.114, 17.778], [-0.0, 1.82, 17.708], [8.22, -0.061, 14.46], [3.437, 5.56, 19.093], [0.007, 5.596, 19.422], [1.713, 2.944, 17.694], [0.001, 4.157, 23.165], [8.752, 6.923, 21.399], [1.933, 0.391, 17.501], [7.004, 6.601, 23.219], [5.21, 3.203, 17.435], [7.002, 2.791, 21.691], [1.751, 6.92, 21.406], [7.002, 8.331, 19.509], [3.5, 8.039, 21.696], [8.737, 4.439, 19.056], [7.002, 9.409, 23.167], [0.0, 9.406, 23.163], [6.944, 3.052, 19.434], [1.752, 1.67, 21.404], [3.482, 0.346, 19.429], [3.436, 8.296, 19.514], [3.499, 6.6, 23.224], [5.291, 4.511, 19.061], [8.753, 1.673, 21.405], [1.395, 6.662, 14.122], [3.554, 3.066, 19.519], [1.708, 4.409, 19.079], [3.501, 2.79, 21.694], [3.678, 7.059, 17.701], [5.2, 8.392, 17.638], [1.814, 9.626, 19.139], [1.751, 5.45, 22.798], [5.251, 4.206, 21.21], [3.501, 1.35, 23.22], [3.503, 9.408, 23.169], [3.495, 1.752, 17.907], [7.0, 1.352, 23.218], [8.749, 9.45, 21.209], [8.886, 8.392, 17.759], [5.243, 9.741, 19.111], [8.752, 4.2, 21.208], [0.001, 1.348, 23.223], [1.441, 5.714, 17.343], [-0.043, 7.016, 17.994], [1.667, 8.373, 17.475], [8.751, 5.453, 22.792], [8.794, 2.955, 17.583], [0.002, 8.036, 21.691], [1.754, 4.199, 21.213], [8.532, 9.307, 15.913], [5.134, 4.641, 11.258], [7.041, 5.58, 19.341], [5.412, 3.491, 12.56], [3.454, 2.078, 15.699], [2.473, 9.454, 14.837], [5.239, 4.138, 14.221], [9.695, 2.197, 12.294], [8.789, 5.888, 17.544], [4.342, 7.981, 13.254], [6.88, 0.967, 14.036], [1.827, 2.292, 14.715], [7.322, 8.031, 15.922], [-0.232, 8.826, 15.621], [0.591, 1.192, 15.64], [5.383, 5.895, 17.527], [1.817, 5.598, 15.48], [2.871, 7.714, 14.203], [5.465, -0.105, 13.893], [1.27, 9.803, 15.989], [5.066, 3.014, 15.55], [5.227, 0.666, 17.631]]}, "run_times": ["melt and quench of 2 cells with the learned potential PET-MAD, 64 runs (166 atoms): 3,446 to 5,649 s each on 4 vCPUs (AMD EPYC).", "r²SCAN relaxation, 128 runs (166 atoms): 92 to 744 s each on 16 vCPUs (AMD EPYC, Intel Xeon).", "HSE06 single point, 4 runs (166 atoms): 446 to 1,304 s each on 16 vCPUs (AMD EPYC, Intel Xeon)."]}